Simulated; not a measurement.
{"formula": "Ti3CO2", "space_group": "Fddd", "property": "optical response and colour of a metal", "method": {"name": "r²SCAN", "program": "dft", "known_error": "In our tests on 21 metals, its reflectance near 633 nm missed the measured one by 4 percentage points in the median, but by 19 to 28 in copper, TiN and AuAl₂, and in an earlier test by 38 in VN."}, "notes": ["The spectrum is that of independent particles, without local fields or spin–orbit coupling. The free electrons' damping isn't calculated, but taken as 0.1 eV. The transitions between bands are smeared by 0.1 eV, and their lifetimes, which would smooth peaks and dips, are left out.", "A reflectance is a flat surface's at normal incidence, and the colour is that of its mirror reflection in daylight. They and ε are means over polarisations. The film is free-standing and has that mean ε, and the sunlight is AM1.5G. The sphere is far smaller than the wavelength, and a value for a range is a mean over photon energy.", "The lowest plasmon is taken as the first energy at which ε₁ rises through zero with an ε₂ under 2, or under 5 if that zero is sharp. The strongest peak of energy loss can lie far higher. Over 8 eV ε₁ often grazes zero, so the plasmon can be many eV wide, and another zero could have counted. Its energy hasn't been tested against measurement."], "values": {"unscreened_plasma_energy_of_free_electrons_eV": 3.09, "least_unscreened_plasma_energy_over_polarisations_eV": 2.44, "polarisation_of_plasmon_and_onset": "along b", "lowest_plasmon_eV": 11.5, "interband_onset_eV": null, "reflectance_percent": {"450 nm": 57, "550 nm": 68, "633 nm": 70, "650 nm": 71}, "permittivity_at_633_nm": {"ε1": -12, "ε2": 14}, "interband_ε2": {"0.5 eV": 74, "0.75 eV": 65, "1 eV": 41, "1.25 eV": 32, "1.5 eV": 26, "2 eV": 13, "3 eV": 3.8, "5 eV": 5.2}, "plasmonic_quality_−ε1/ε2_at_633_nm": 0.89, "colour_CIELAB": {"L*": 86, "a*": -1, "b*": 9, "C*": 9}, "sunlight_absorbed_by_an_opaque_piece_percent": 33, "daylight_through_a_10_nm_film_percent": 37, "width_of_hyperbolic_range_eV": 0.0, "absorption_of_a_small_sphere_in_water_um2_per_um3": {"400 to 700 nm": 38, "700 to 1350 nm": 3.9}, "mean_interband_ε2_from_800_to_2500_nm": 46}, "structure": {"origin_choice": 2, "cell": {"a": 6.103, "b": 8.594, "c": 18.168}, "sites": [["Ti", "16e", 0.3524, 0.125, 0.125], ["Ti", "32h", 0.114, 0.3645, 0.2117], ["C", "16g", 0.125, 0.125, 0.0414], ["O", "16g", 0.125, 0.125, 0.376], ["O", "16g", 0.125, 0.125, 0.5431]], "relaxed_in": "r²SCAN", "starting_structure": "a calculated one from the Alexandria database"}, "ground_state": {"method": "r²SCAN", "program": "dft", "energy_above_hull_meV_per_atom": 51, "magnetic_order": "none"}, "notes_on_the_results": {"notes": ["The free electrons' plasma energy is 3.09 eV (2.4 along a, 3.8 along b and 2.9 along c). The plasmon is given for light polarised along b, where the crystal conducts best. That polarisation's ε₁ first rises through zero at 3.47 eV, but with an ε₂ of 2.4 that is too damped to count as a plasmon. With such a loss a zero counts only if its width is under a fifth of its energy, and this one's width is 0.94 eV. The lowest zero that is sharp, or has little loss, is the plasmon at 11.50 eV.", "Up to 8 eV, the mean ε₂ of the transitions between bands has a local peak of 9.6 at 6.1 eV. For light polarised along b, the ε₂ of the transitions between bands is already over 1 at 0.3 eV, the lowest energy that is looked at, so no onset is given. A clear window, in which it stays under 1 just above the plasmon, is looked for only where the plasmon lies under 5 eV.", "At 633 nm, depending on the polarisation, it reflects 66% along a, 70% along b and 75% along c, a contrast of 9 points.", "Between 0.5 and 5 eV, a small sphere of it in water absorbs with its most prominent peak at 3.06 eV, where its cross-section for each volume is 83 μm² per μm³ and ε is −2.1 + 2.8i for the polarisation that absorbs most. The sphere's plasmon needs ε₁ near −3.5 and a small ε₂.", "From 6.36 eV to 7.25 eV, ε₁ is negative for one polarisation and positive for another, and that is the widest of several such stretches. But to count as hyperbolic it has to be larger in size than ε₂ in both, and no such range is 0.05 eV wide. Within that stretch it comes nearest at 7.03 eV, where ε is 1.0 + 6.0i along a, 0.54 + 6.0i along b and −0.84 + 4.7i along c."]}, "run_times": {"this_property": ["r²SCAN single point with independent-particle optics (24 atoms, 256 k-points, 141 empty bands): 32 min on 16 vCPUs (AMD EPYC)."]}}